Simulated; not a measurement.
{"subject": "Diffusion of one Mn adatom on Pt(111) under 1.5% of biaxial compression", "series": ["Adatoms on Pt(111) under 1.5% of biaxial compression, in which the adatom changes", "Mn adatoms on Pt(111), under strain, in which the biaxial strain changes"], "substrate": "The cell has Pt₆₄ and one adatom, in 10.94 × 10.94 Å at 60°, and is 22.3 Å high. It was cut from the fcc crystal (a = 3.926 Å in r²SCAN+rVV10), with close-packed rows along x, and its lowest 32 atoms are held. The clean slab was relaxed in each semilocal method, also from one random shake, which found nothing lower by over 0.02 eV. No other reconstruction was tried, whatever the real face does.", "method": {"r²SCAN+rVV10": "Plane-wave PAW in the DFT code, with a cutoff of 570 eV (the middle of a smooth one), 3 × 3 k-points centred on Γ, Gaussian smearing of 0.15 eV extrapolated to zero, and a dipole correction. Spin is collinear, with a free moment. Each site and saddle is converged to 0.03 eV/Å on DFT's own forces, and each saddle's DFT curvature along its path is negative or nearly zero, unless a doubt says otherwise. Forces had an SCF tolerance of 1e-6 eV an atom, which is looser than the default. Each energy had the default, and the program's search for lower electronic states.", "PBEsol": "Converged in the same way at its own lattice constant (-0.2%), with a cutoff of 420 eV. Its points began at r²SCAN+rVV10's, and it had no search of its own for other sites or paths.", "RPBE": "Converged in the same way at its own lattice constant (+1.7%), with a cutoff of 420 eV. Its points began at r²SCAN+rVV10's, and it had no search of its own for other sites or paths.", "search": "The learned potential PET-OMat-S v1.0.0, corrected to this case's 14 r²SCAN+rVV10 points, proposed the structures. From 6 unlike places it found 2 sites and traced 1 path between sites, and 4 exchanges with one surface atom, of which DFT followed the lowest if it came within about 0.6 eV of the hops. Every energy here is DFT's, but which sites a saddle joins, and the stability of each point in other directions, rest on that corrected potential. An exchange that DFT didn't follow can still end far below the adatom's lowest site.", "left_out": "The energies have no zero-point or thermal part, and no spin–orbit coupling. The cell is neutral, and the surface has no defects but those named."}, "known_errors": ["No measurement on a strained, capped, alloyed or partly covered metal was compared. Against 87 measured barriers on flat faces, mostly of metals, r²SCAN+rVV10's median error is 26% (0.08 eV), more often too high than too low, which misses our mark of 20%. Between cases that share an adatom or a substrate and differ by over 0.1 eV, it has the right order in 169 of 186 pairs, with a mean error of 47% of the mean difference. The measurements have errors too, and those of different laboratories sometimes differ severalfold. On the 67 that all three have, the median errors are 25% in r²SCAN+rVV10, 26% in PBEsol and 19% in RPBE.", "Against 26 measured adsorption energies of metal atoms, nearly all on metals, r²SCAN+rVV10's median error is 26% (0.53 eV; always guessing the measured median gives 15%), and it binds too strongly in 21. That misses our mark of 10%.", "A harder search from other starts, begun on another potential, was made for 24 random cases of this sort. It changed none of 31 barriers by over 0.03 eV, and 2 more had a value in only one of the searches. Rearranged structures are only met by chance, and it met one over 0.1 eV below the usual search's lowest in 1 of those cases. In one its lowest site was 1.6 eV (20%) higher.", "In 15 random cases on flat metals, two more layers with a finer k-mesh and more vacuum changed barriers by a mean of 0.01 eV (2% of their mean size) and at most 0.03 eV, and adsorption energies by a mean of 0.04 eV (1% or less of their mean size) and at most 0.14 eV. In 1 case the larger cell gave no barrier. In one more the two cells' lowest sites were unlike structures, 2.8 eV apart.", "In 11 random cases on flat metals, a wider cell changed barriers by a mean of 0.01 eV (3% of their mean size) and at most 0.07 eV, and adsorption energies by a mean of 0.04 eV (1% of their mean size) and at most 0.11 eV. In one more the two cells' lowest sites were unlike structures, 1.1 eV apart."], "meanings": "An adsorption energy is from the clean slab and the free atom, and is negative where the atom binds. A barrier for hopping is the highest saddle on the lowest route that was found from the adatom's lowest site to a copy of it, less that site's energy. A structure counts as rearranged, and not as a site, if an atom of the slab has left its place, or if the adatom lies over 2 Å below where it would touch the slab from above (by covalent radii).", "doubts": ["Some of these results are doubtful; see the notes after them."], "energies_eV": {"barrier for hopping, in the easiest direction": {"r²SCAN+rVV10": 0.151, "PBEsol": 0.151, "RPBE": 0.137}, "adsorption energy": {"r²SCAN+rVV10": -4.221, "PBEsol": -4.309, "RPBE": -3.477}}, "agreement_between_methods": ["The barrier for hopping spans 0.014 eV among these 3 methods, or 10% of their mean size.", "The adsorption energy spans 0.832 eV among these 3 methods, or 21% of their mean size.", "They agree on the sign of each energy that more than one of them gives."], "rates_per_second": {"about": "At 25, 100, 250 and 400 °C, for crossing one copy of that saddle from the site that its barrier counts from, by transition-state theory with no tunnelling or recrossing. Every method takes r²SCAN+rVV10's prefactors, which treat the adatom alone, on a held slab, as a quantum harmonic oscillator. The prefactors haven't been checked against measurements, and an error of 0.1 eV in a barrier changes a rate 49-fold at 25 °C and 5.6-fold at 400 °C.", "hopping, in the easiest direction": {"prefactor": "2.5e12, 2.5e12, 2.5e12, 2.5e12 (from vibrations of 3.3, 3.4 and 7.0 THz at the site, and 4.5 and 7.0 THz across the saddle)", "note": "The barrier is under 3 kT from 400 °C in r²SCAN+rVV10, PBEsol and RPBE. The motion is then no longer by separate hops, and the rate is only a scale.", "r²SCAN+rVV10": "7.0e9, 2.3e10, 8.8e10, 1.9e11", "PBEsol": "7.0e9, 2.3e10, 8.8e10, 1.9e11", "RPBE": "1.2e10, 3.5e10, 1.2e11, 2.4e11", "fastest_over_slowest": "1.7, 1.5, 1.4, 1.3"}}, "routes_in_r²SCAN+rVV10": {"barrier for hopping, in the easiest direction": "Routes of this height span the whole plane. On the corrected potential one of them has 2 moves, of 1.6 and 1.6 Å, and advances by (1.4, -2.4) Å."}, "sites_and_saddles_in_r²SCAN+rVV10": {"lowest site": {"place": "an hcp hollow (above an atom of the second layer)", "nearest_neighbours_A": "3 Pt at 2.51", "height_over_the_clean_slab's_outermost_atom_A": 1.97, "most_displaced_atom_of_the_slab": "Pt, by 0.08 Å", "adatom's_Bader_charge_e": 0.94, "adatom's_Hirshfeld_moment_muB": 4.61, "cell's_moment_muB": 5.03, "change_in_the_work_function_eV": -1.03, "atoms_around_the_adatom_A": "Mn 0.00 0.00 0.00; Pt 0.00 -1.63 -1.91; Pt 1.41 0.82 -1.91; Pt -1.41 0.82 -1.91; Pt -2.74 -1.58 -1.96; Pt 2.74 -1.58 -1.96; Pt 0.00 3.17 -1.96"}, "saddle of the hop": {"energy_over_the_lowest_site_eV": 0.151, "place": "a bridge", "nearest_neighbours_A": "2 Pt at 2.44", "height_over_the_clean_slab's_outermost_atom_A": 1.95, "most_displaced_atom_of_the_slab": "Pt, by 0.12 Å", "adatom's_Bader_charge_e": 0.94, "adatom's_Hirshfeld_moment_muB": 4.63, "cell's_moment_muB": 4.85, "change_in_the_work_function_eV": -1.03, "adatom's_rough_share_of_the_motion_along_the_path": 0.92, "atoms_around_the_adatom_A": "Mn 0.00 0.00 0.00; Pt -0.74 -1.26 -1.96; Pt 0.72 1.27 -1.96; Pt 2.02 -1.16 -1.83; Pt -2.04 1.18 -1.85; Pt 0.68 -3.57 -1.95; Pt 3.43 1.20 -1.95; Pt -3.45 -1.18 -1.96; Pt -0.70 3.58 -1.96"}, "other site 1": {"energy_over_the_lowest_site_eV": 0.012, "place": "an fcc hollow (above no atom of the second layer)", "nearest_neighbours_A": "3 Pt at 2.51", "height_over_the_clean_slab's_outermost_atom_A": 1.98, "most_displaced_atom_of_the_slab": "Pt, by 0.09 Å", "adatom's_Bader_charge_e": 0.94, "adatom's_Hirshfeld_moment_muB": 4.59, "cell's_moment_muB": 4.87, "change_in_the_work_function_eV": -1.04, "atoms_around_the_adatom_A": "Mn 0.00 0.00 0.00; Pt -1.41 -0.81 -1.91; Pt 0.00 1.63 -1.91; Pt 1.41 -0.82 -1.91; Pt 2.74 1.58 -1.97; Pt -2.74 1.58 -1.97; Pt 0.00 -3.17 -1.97"}}, "clean_surface": {"work_function_eV": {"r²SCAN+rVV10": 5.85, "PBEsol": 5.82, "RPBE": 5.57}, "top_layer's_d_band_centre_from_the_Fermi_level_eV": {"r²SCAN+rVV10": {"Pt": -2.41}}}, "free_atom": {"moment_muB": {"r²SCAN+rVV10": 5.0, "PBEsol": 5.0, "RPBE": 5.0}}, "notes_on_the_results": {"doubts": ["For the clean slab, the program warned in r²SCAN+rVV10 that it couldn't rule out a lower magnetic state."]}, "run_times": ["r²SCAN+rVV10 relaxation of a bulk metal in the DFT code (1 atoms): 10 s on 8 vCPUs (AMD EPYC).", "r²SCAN+rVV10 relaxation of a clean slab (64 atoms): 1,061 s on 16 vCPUs (AMD EPYC).", "search for sites and paths on the learned potential PET-OMat-S v1.0.0 (65 atoms): 438 s on 8 vCPUs (Intel Xeon).", "r²SCAN+rVV10 single points that steer the search in the DFT code, 5 runs (65 atoms): 16 to 19 s each on one H100.", "search for sites and paths on the learned potential PET-OMat-S v1.0.0, corrected to the DFT points so far, 2 runs (65 atoms): 66 to 163 s each on 8 vCPUs (Intel Xeon).", "r²SCAN+rVV10 points that settle a minimum, and its search for lower states, in the DFT code, 2 runs (65 atoms): 41 s each on one H100.", "r²SCAN+rVV10 points that settle a saddle, and its search for lower states, in the DFT code (65 atoms): 46 s on one H100.", "r²SCAN+rVV10 single point of a clean slab, with the search for lower states, in the DFT code (64 atoms): 2,385 s on 16 vCPUs (Intel Xeon 6975P-C).", "r²SCAN+rVV10 states of a free atom in the DFT code (1 atoms): 38 s on 8 vCPUs (AMD EPYC).", "r²SCAN+rVV10 single points for the adatom's vibrations in the DFT code, 2 runs (65 atoms): 38 s each on one H100.", "PBEsol relaxation of a bulk metal in the DFT code (1 atoms): 7 s on 8 vCPUs (AMD EPYC).", "PBEsol relaxation of a clean slab, 2 runs (64 atoms): 53 to 374 s each on 16 vCPUs (AMD EPYC).", "PBEsol single point of a clean slab, with the search for lower states, in the DFT code (64 atoms): 192 s on 16 vCPUs (AMD EPYC).", "PBEsol states of a free atom in the DFT code (1 atoms): 10 s on 8 vCPUs (AMD EPYC).", "PBEsol points that settle a minimum, and its search for lower states, in the DFT code, 2 runs (65 atoms): 28 to 30 s each on one H100.", "PBEsol points that settle a saddle, and its search for lower states, in the DFT code (65 atoms): 34 s on one H100.", "RPBE relaxation of a bulk metal in the DFT code (1 atoms): 8 s on 8 vCPUs (AMD EPYC).", "RPBE relaxation of a clean slab, 2 runs (64 atoms): 25 to 368 s each on 16 vCPUs (AMD EPYC, Intel Xeon).", "RPBE single point of a clean slab, with the search for lower states, in the DFT code (64 atoms): 284 s on 16 vCPUs (Intel Xeon).", "RPBE states of a free atom in the DFT code (1 atoms): 13 s on 8 vCPUs (AMD EPYC).", "RPBE points that settle a minimum, and its search for lower states, in the DFT code, 2 runs (65 atoms): 26 to 28 s each on one H100.", "RPBE points that settle a saddle, and its search for lower states, in the DFT code (65 atoms): 36 s on one H100."]}